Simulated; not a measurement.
{"material": "amorphous Al₅₂Ca₃₅Si₁₃ oxide", "nominal_atomic_percent": {"Al": 21.76, "Ca": 14.64, "O": 58.16, "Si": 5.44}, "how_its_cells_were_made": "The learned potential PET-MAD-S 1.6 cooled 6 melts of about 101 atoms (starting temperature 3200 to 3800 K) at 71 to 83 K/ps, with its pressure corrected to DFT's, to 45% of their starting temperature, and then to 300 K in a few ps. VASP, in r²SCAN+rVV10 without spin, then relaxed each glass's atoms and volume at 0 K. Springs kept the hot anions from pairing. So fast a quench leaves more disorder than a real glass has, and the composition may really crystallise or unmix.", "cell": "Number 1 of 6. One cell's values scatter about the glass's.", "atoms_in_the_cell": {"Al": 22, "Ca": 15, "O": 58, "Si": 5}, "structure": {"method": "A learned potential's quench, last relaxed in r²SCAN+rVV10 by our DFT code.", "cubic_cell_side_angstrom": 10.737, "positions_angstrom": {"Al": [[1.45, 4.99, 7.65], [2.84, 4.6, 10.36], [0.26, 0.25, 6.11], [0.05, 10.17, 9.32], [3.99, 7.07, 4.34], [3.18, 4.18, 5.44], [4.11, 9.08, 0.86], [1.86, 9.23, 4.03], [2.7, 3.0, 2.04], [8.2, 3.0, 4.77], [9.34, 8.59, 1.45], [4.77, 6.02, 0.99], [6.42, 0.62, 5.24], [9.02, 1.13, 3.33], [9.66, 8.57, 7.4], [6.69, 3.87, 9.22], [9.19, 4.05, 7.38], [1.66, 7.4, 9.17], [9.78, 5.78, 2.4], [8.91, 0.42, 0.07], [6.14, 8.37, 6.11], [9.69, 9.24, 4.23]], "Ca": [[10.45, 3.02, 1.25], [8.16, 1.14, 7.94], [1.24, 10.69, 1.51], [4.53, 5.94, 8.0], [6.59, 8.62, 9.54], [3.18, 8.57, 6.78], [5.65, 1.34, 0.13], [0.37, 6.37, 5.07], [1.84, 6.74, 1.89], [9.23, 6.71, 9.91], [5.16, 4.42, 3.39], [6.56, 8.0, 2.45], [1.25, 2.32, 8.82], [0.66, 3.03, 4.46], [3.12, 0.99, 5.76]], "O": [[4.49, 6.69, 2.75], [6.03, 4.38, 7.55], [5.11, 7.72, 0.47], [8.89, 6.32, 3.79], [1.7, 0.06, 9.63], [10.07, 9.74, 0.25], [8.33, 8.01, 8.27], [9.93, 8.29, 5.69], [1.92, 6.68, 7.56], [1.79, 6.14, 10.37], [4.27, 10.34, 10.31], [4.69, 8.5, 5.05], [7.93, 8.01, 0.61], [0.36, 9.13, 3.15], [2.48, 8.83, 1.31], [4.17, 5.61, 5.32], [4.94, 0.75, 4.35], [4.53, 5.25, 10.12], [10.64, 4.51, 8.25], [2.94, 8.56, 9.08], [6.85, 3.27, 0.3], [6.38, 5.47, 1.72], [1.1, 1.71, 6.45], [5.35, 7.97, 7.62], [4.07, 1.71, 1.95], [9.18, 1.08, 1.62], [9.41, 2.88, 3.49], [0.18, 8.35, 8.83], [7.32, 5.45, 9.94], [1.55, 4.59, 5.93], [7.41, 0.16, 10.0], [2.79, 10.58, 3.4], [2.64, 4.18, 8.59], [1.93, 3.16, 0.25], [0.51, 5.1, 3.04], [7.49, 1.46, 4.14], [1.58, 9.87, 5.66], [5.08, 10.01, 2.09], [9.14, 2.74, 6.2], [6.91, 7.05, 5.23], [7.0, 9.91, 5.98], [8.52, 9.24, 2.94], [3.55, 10.7, 7.7], [2.27, 7.53, 4.3], [10.1, 10.34, 7.54], [3.47, 4.67, 1.53], [7.19, 4.44, 4.61], [3.09, 3.36, 3.9], [6.35, 1.85, 6.51], [4.01, 3.0, 6.48], [9.9, 0.25, 4.66], [8.97, 5.47, 6.27], [8.21, 3.28, 8.6], [8.93, 4.79, 1.21], [5.46, 2.43, 8.89], [10.3, 7.12, 1.41], [10.05, 1.13, 9.65], [1.24, 2.04, 2.49]], "Si": [[7.95, 5.85, 5.05], [7.39, 4.75, 0.68], [3.15, 10.17, 9.15], [4.25, 0.4, 2.94], [5.39, 2.89, 7.32]]}}, "density": {"method": "The volume that VASP's r²SCAN+rVV10 gave after the learned potential's quench.", "known_error": "It was 4% from the measured density (root mean square) in 45 oxide glasses and dense films.", "g_per_cm3": 3.04}, "thermal_conductivity": {"method": "Calculated by the harmonic theory of Allen and Feldman, in r²SCAN+rVV10 without spin, by our plane-wave PAW DFT code. That relaxed the cell's atoms again at its volume, to 0.003 eV/Å, and found its force constants by perturbation theory, at 500 eV and Γ. They were interpolated to 4×4×4 wavevectors, with the long-ranged forces of the Born charges. A mode's diffusivity sums its couplings to the others by the heat flux, and we gave that sum's delta function a Gaussian's standard deviation of 1.3 meV, which is four spacings of the lower half of the modes. The modes have Bose–Einstein statistics, and the structure is frozen at every temperature. Anharmonicity, the long free paths of sound waves, any electrons' heat and a film's interfaces are left out.", "known_error": "It usually reads low, and it failed its check on films. For about 55 bulk oxide glasses at room temperature, it gave a median 0.8 of the measured value, and 0.65 to 1.1 for eight in ten. About a quarter of those were measured as diffusivities, which we multiplied by our own heat capacities. For 19 oxide and nitride films the median was 0.8 too, but that range was 0.5 to 1.6, and it predicted the changes between one laboratory's films no better than assuming none. In–Zn and In–Ga–Zn oxides read 0.45 to 0.75, and no oxide of Hf or Zr could be checked. Other temperatures are nearly unchecked, and the cold values can be much lower still, as Si₃N₄'s was at 100 K.", "at_300_k_w_per_m_k": 1.09, "along_x_y_and_z_at_300_k_w_per_m_k": [1.01, 1.09, 1.17], "by_temperature_w_per_m_k": {"100 K": 0.524, "150 K": 0.752, "200 K": 0.906, "250 K": 1.01, "300 K": 1.09, "400 K": 1.18, "500 K": 1.24, "600 K": 1.27}}, "dielectric_response": {"method": "Perturbation theory in r²SCAN+rVV10 by our DFT code, on a shifted 2×2×2 mesh, with the ions' part from the harmonic modes at Γ. One soft mode can dominate that part in a cell.", "known_error": "These weren't themselves checked against measurements. In 356 oxide cells both constants were a median 2% above those of a method in VASP, whose static constant erred by about 25% against measured oxides. That one was 1.6 to 1.8 times too high for five of nine films with much La or Zr, and only 0.4 to 0.6 of the four highest measured constants, those of Nb₂O₅, SrTa₂O₆, LaLuO₃ and a bismuth borate.", "electronic_dielectric_constant": 2.87, "static_dielectric_constant": 10.0, "mean_born_charges_e": {"Al": 2.61, "Ca": 2.36, "O": -1.87, "Si": 3.09}}, "run_times": ["r²SCAN+rVV10 relaxation, perturbation theory with a field and Allen–Feldman sums in our DFT code (100 atoms): 374 s on 16 vCPUs (AMD EPYC)."]}